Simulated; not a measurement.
{"formula": "Sc6Se2S", "space_group": "P2_1/c", "property": "magnetic ground state among collinear orders", "method": {"name": "r²SCAN", "program": "dft", "known_error": "On metals with no moment on V to Ni or in an f shell in our tests, it told rightly whether a magnet has a net moment or is an antiferromagnet in 4 of 7, gave moments to 7 of 18 that have no magnetic order, and made weak magnets' moments several times too large. Its competing phases and elements may have used one too. Put on one zero, their energies agreed within 0.13 meV per atom in nine of ten, but about one magnetic run in fifty ended in another state."}, "values": {"magnetic_order": "none", "kind_of_order_is_decided_in_this_method": true, "net_moment_μB_per_formula_unit": 0.0}, "structure": {"cell": {"a": 6.146, "b": 6.764, "c": 10.569, "beta": 121.1}, "sites": [["Sc", "4e", 0.0812, 0.0343, 0.258], ["Sc", "4e", 0.2122, 0.6656, 0.062], ["Sc", "4e", 0.4, 0.1978, 0.0529], ["Se", "4e", 0.3449, 0.1292, 0.7769], ["S", "2a", 0, 0, 0]], "relaxed_in": "r²SCAN", "starting_structure": "a calculated one from the Alexandria database"}, "ground_state": {"method": "r²SCAN", "program": "dft", "energy_above_hull_meV_per_atom": 64}, "notes_on_the_results": {"notes": ["No lower state came from starting with parallel or opposed spins. The first, coarse run had moments, which died in the relaxation."]}}